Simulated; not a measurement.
{"formula": "Pd2In3", "space_group": "P-3m1", "property": "relaxed structure and ground state", "method": {"name": "optB88-vdW", "program": "VASP 6.6.1", "in_general": "The crystal is relaxed with density functional theory in VASP, a plane-wave PAW code, using optB88-vdW, a nonlocal van der Waals functional, with spin. DFT starts from a learned potential's guess (PET-MAD or PET-OMat) where that lies near the starting structure, and from the starting structure too where the guess goes far. A few collinear magnetic orders are tried wherever a moment survives, and the relaxation keeps the starting symmetry unless such an order lowers it. All this is at 0 K, for perfectly ordered crystals, without zero-point energy, spin–orbit coupling or a Hubbard U. VASP gives the energies, forces and stresses, and our own optimiser moves the atoms and the cell, with the stress corrected for the finite cutoff."}, "structure": {"cell": {"a": 4.595, "c": 5.628}, "sites": [["Pd", "2d", "1/3", "2/3", 0.1506], ["In", "1a", 0, 0, 0], ["In", "2d", "1/3", "2/3", 0.6439]], "relaxed_in": "optB88-vdW", "starting_structure": "a calculated one from the Materials Project", "before_relaxation": {"space_group": "P-3m1", "cell": {"a": 4.561, "c": 5.564}, "sites": [["Pd", "2d", "1/3", "2/3", 0.15], ["In", "1a", 0, 0, 0], ["In", "2d", "1/3", "2/3", 0.6449]]}}, "values": {"volume_Å3_per_atom": 20.58, "density_g_per_cm3": 8.99, "formation_energy_eV_per_atom": -0.44, "band_gap_eV": 0.0, "magnetic_order": "none"}, "notes_on_the_results": {"notes": ["Relaxed Pd₂In₃: space group P-3m1, 5 atoms in the primitive cell, 20.58 Å³ per atom, 8.99 g/cm³", "Neighbours: Pd has 8 In at 2.78 to 2.89 Å and 3 Pd at 3.15 Å. In1 has 6 Pd at 2.79 Å and 6 In at 3.32 Å. In2 has 5 Pd (1 at 2.78, 1 at 2.85 and 3 at 2.89 Å) and 6 In (3 at 3.11 and 3 at 3.32 Å).", "Formation energy: −0.440 eV per atom, from fcc Pd (space group Fm-3m, ferromagnetic in optB88-vdW, unlike the real metal) and tetragonal In (space group I4/mmm).", "Magnetism: no moments. No lower state came from starting with parallel spins.", "Band gap (optB88-vdW): none, so it is a metal. The density of states at the Fermi level, averaged over about 0.1 eV, is 0.32 per eV per atom."]}, "run_times": {"this_calculation": ["VASP, optB88-vdW single point, 4 runs (5 atoms): from 30 s (4×4×4 k-mesh, spin-polarised, light settings) to 57 s (525 k-points) on 16 vCPUs, summing to 3.0 min.", "The learned potential PET-OMat, finite-difference Hessian to precondition DFT's relaxation, 2 runs (5 atoms): 9 s each on 4 vCPUs (AMD EPYC).", "VASP, optB88-vdW relaxation, 2 runs (5 atoms, 3 steps): 2.0 min (243 k-points) and 2.9 min (525 k-points) on 16 vCPUs (Intel Xeon).", "VASP, optB88-vdW single point with band energies (5 atoms, 525 k-points, bands at 131 k-points): 1.9 min on 16 vCPUs (Intel Xeon).", "Together these used 2.6 vCPU-hours."]}}